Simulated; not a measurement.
{"formula": "Ba2U(SH)S4", "space_group": "Cmc2_1", "property": "altermagnetism and spin splitting", "method": {"name": "r²SCAN+rVV10", "program": "dft", "known_error": "Its classing of a given order agreed with a second analysis for all 137 antiferromagnets in our tests, so it is as sure as the calculated order and structure."}, "notes": ["These values belong to the calculated collinear order, which may well not be the real one, and another order would have others.", "The values leave out spin–orbit coupling.", "The remaining notes are on the crystal's structure and ground state.", "A partly filled 5f shell has several states in r²SCAN, and a calculation can end in one that is up to 0.1 eV per atom above the lowest, with another gap and another ranking of the magnetic orders.", "The moments on uranium are the spins alone, without the orbital moment, which opposes the spin and is usually as large or larger. The real moments on uranium, and their order, may be quite different, or they may vanish.", "r²SCAN puts the filled 5f levels of uranium too high and the empty ones too low, so the real gap may be much wider than r²SCAN's.", "With spin–orbit coupling a gap in r²SCAN+rVV10 is usually too narrow, so it needn't be nearer the real one than the gap without.", "r²SCAN+rVV10 can choose the wrong magnetic order, or give one to a crystal that really has none."], "structure": {"cell": {"a": 4.201, "b": 17.515, "c": 12.417}, "sites": [["Ba", "4a", 0, 0.1138, 0], ["Ba", "4a", 0, 0.1266, 0.3643], ["U", "4a", 0, 0.1913, 0.6731], ["H", "4a", 0, 0.473, 0.3072], ["S", "4a", 0, 0.0532, 0.6477], ["S", "4a", 0, 0.2957, 0.0346], ["S", "4a", 0, 0.3084, 0.3128], ["S", "4a", 0, 0.34, 0.6798], ["S", "4a", 0, 0.4986, 0.9087]], "relaxed_in": "r²SCAN+rVV10", "starting_structure": "a calculated one from the Alexandria database"}, "values": {"is_altermagnet": false, "largest_spin_moment_within_a_sphere_μB": 1.15, "best_other_order_less_best_altermagnet_meV_per_magnetic_atom": -2.6}, "ground_state": {"method": "r²SCAN+rVV10", "program": "dft", "energy_above_hull_meV_per_atom": 10, "magnetic_order": "antiferromagnetic"}, "notes_on_the_results": {"notes": ["In the calculated order, spins are opposed in all of the U–U pairs at 4.20 Å. The real crystal's pattern can be another.", "It isn't an altermagnet, since a translation takes one spin's atoms to the other's, which makes the two spins' bands the same at every k-point. Of the orders that were searched, the best altermagnet lies 2.6 meV per U higher. That compares the best order of each sort on the structure and k-points of the search's rougher runs, and so leaves out what each gains by relaxing."]}}